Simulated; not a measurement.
{"formula": "BeSnAs2", "space_group": "I-42d", "property": "Seebeck coefficient against doping and temperature", "of": {"carriers": "holes"}, "method": {"name": "Boltzmann equation at a constant relaxation time, on r²SCAN's bands with spin–orbit coupling", "program": "The DFT code and BoltzTraP2 26.3.1", "known_error": "In our tests on 18 doped crystals with gaps under 1 eV in r²SCAN, it missed 76 measured coefficients by 24 μV/K in the median, and nine in ten by under 100."}, "notes": ["BoltzTraP2 interpolated the bands from 244 k-points that symmetry leaves distinct, and misses further points near the edges by about 1 meV.", "Each mass is that of one parabolic band with as many holes and the same conductivity or Seebeck coefficient. Those are of the holes alone, and count the undoped crystal's own among them.", "The values without an axis are for grains of all orientations side by side.", "While one sign of carrier conducts, the coefficient depends on how the relaxation time changes with energy, and not on its length. The second set of values has scattering in proportion to the density of states, which in doped crystals missed measurements by more, nearly always falling short, and sometimes had the wrong sign.", "Doping only moves the Fermi level in the static crystal's bands, which is crude at 10²¹ per cm³. Phonon drag and polarons are left out, and whether the crystal can be so doped or so heated isn't calculated.", "The remaining notes are on the crystal's structure and ground state.", "With spin–orbit coupling a gap in r²SCAN is usually too narrow, so it needn't be nearer the real one than the gap without."], "caution": "Some of these results are doubtful; see the notes after them.", "structure": {"cell": {"a": 5.613, "c": 11.295}, "sites": [["Be", "4a", 0, 0, 0], ["Sn", "4b", 0, 0, 0.5], ["As", "8d", 0.1974, 0.25, 0.125]], "relaxed_in": "r²SCAN", "starting_structure": "a calculated one from the Materials Project"}, "values": {"net_doping_per_cm3": [1e+18, 1e+19, 1e+20, 1e+21], "seebeck_coefficient_microvolt_per_K": {"300 K": [392, 222, 96, 37], "600 K": [533, 340, 172, 70], "900 K": [520, 412, 231, 99]}, "seebeck_coefficient_with_scattering_by_density_of_states_microvolt_per_K": {"300 K": [263, 110, 47, 19], "600 K": [410, 226, 93, 34], "900 K": [442, 302, 139, 50]}, "seebeck_coefficient_by_axis_microvolt_per_K": {"a": {"300 K": [387, 220, 96, 37], "600 K": [531, 339, 171, 70], "900 K": [495, 411, 230, 99]}, "c": {"300 K": [404, 229, 96, 37], "600 K": [537, 344, 174, 70], "900 K": [581, 417, 234, 100]}}, "conductivity_over_relaxation_time_1e18_per_ohm_m_s": {"300 K": [0.079, 0.74, 6.8, 57], "600 K": [0.069, 0.69, 6.5, 57], "900 K": [0.073, 0.65, 6.3, 56]}, "conductivity_over_relaxation_time_by_axis_1e18_per_ohm_m_s": {"a": {"300 K": [0.085, 0.78, 7.2, 58], "600 K": [0.073, 0.72, 6.8, 58], "900 K": [0.078, 0.68, 6.5, 58]}, "c": {"300 K": [0.067, 0.65, 6.2, 54], "600 K": [0.062, 0.62, 5.9, 54], "900 K": [0.064, 0.59, 5.8, 53]}}, "undoped_seebeck_coefficient_microvolt_per_K": {"600 K": -41, "900 K": -27}, "undoped_seebeck_coefficient_with_scattering_by_density_of_states_microvolt_per_K": {"600 K": 170, "900 K": 101}, "undoped_seebeck_coefficient_by_axis_microvolt_per_K": {"a": {"600 K": -173, "900 K": -123}, "c": {"600 K": 541, "900 K": 369}}, "undoped_conductivity_over_relaxation_time_1e18_per_ohm_m_s": {"600 K": 0.00092, "900 K": 0.034}, "undoped_conductivity_over_relaxation_time_by_axis_1e18_per_ohm_m_s": {"a": {"600 K": 0.0011, "900 K": 0.041}, "c": {"600 K": 0.00051, "900 K": 0.02}}, "undoped_carriers_of_each_sign_per_cm3": {"600 K": 6400000000000000.0, "900 K": 2.6e+17}, "fermi_level_below_the_valence_band_top_eV": {"300 K": [-0.04, 0.03, 0.14, 0.42], "600 K": [-0.16, -0.04, 0.12, 0.42], "900 K": [-0.31, -0.13, 0.07, 0.4]}, "conductivity_mass_in_electron_masses": {"300 K": [0.36, 0.38, 0.41, 0.5], "600 K": [0.41, 0.41, 0.43, 0.5], "900 K": [0.43, 0.44, 0.45, 0.5]}, "seebeck_mass_in_electron_masses": {"300 K": [0.45, 0.54, 0.74, 1.2], "600 K": [0.68, 0.7, 0.81, 1.2], "900 K": [0.82, 0.83, 0.9, 1.2]}, "highest_power_factor_over_relaxation_time_1e10_W_per_m_K2_s": {"300 K": 7.7, "600 K": 28, "900 K": 56}, "doping_at_that_power_factor_per_cm3": {"300 K": 1e+21, "600 K": 1e+21, "900 K": 1e+21}, "seebeck_coefficient_at_that_power_factor_microvolt_per_K": {"300 K": 37, "600 K": 70, "900 K": 99}, "with_a_coefficient_of_at_least_100_microvolt_per_K": {"highest_power_factor_over_relaxation_time_1e10_W_per_m_K2_s": {"300 K": 6.3, "600 K": 24, "900 K": 56}, "doping_at_that_power_factor_per_cm3": {"300 K": 9e+19, "600 K": 4e+20, "900 K": 1e+21}, "seebeck_coefficient_at_that_power_factor_microvolt_per_K": {"300 K": 101, "600 K": 101, "900 K": 101}}, "gap_of_these_bands_eV": 0.88}, "ground_state": {"method": "r²SCAN", "program": "dft", "energy_above_hull_meV_per_atom": 0, "magnetic_order": "none"}, "notes_on_the_results": {"notes": ["The undoped crystal's own electrons and holes change the coefficient by 10 μV/K or more up to 10¹⁸ per cm³ at 900 K, and the second set's often at heavier doping and lower temperature too. Those values hang on the gap, and on giving electrons and holes the same relaxation time. r²SCAN usually makes a gap too narrow. HSE06 gives these bands a gap of 1.22 eV.", "The bands have a gap of 0.88 eV, against a gap of 0.99 eV without spin–orbit coupling.", "Within 0.3 eV of their top, the valence bands have maxima at Γ (one valley) and at Γ (one valley, 0.07 eV lower).", "The undoped values hang on the gap, and the coefficient above all on the assumption that electrons and holes have the same relaxation time. At 600 and 900 K the two sets disagree even in its sign, so the bands alone don't settle it. At 600 K they hold only for a perfect crystal, since a real one's defects can outnumber so few carriers. At 300 K the gap is too wide for the sums to give them.", "The highest power factor is sought among the dopings of 10¹⁷ to 10²¹ per cm³ that give the coefficient the carriers' own sign, and leave the Fermi level within 0.5 eV of the gap. At 300, 600 and 900 K it is still rising at one of those limits. At 300, 600 and 900 K its coefficient is under 100 μV/K in size, so the carriers' own conduction of heat would leave a poor thermoelectric.", "The remaining notes are on the crystal's structure and ground state.", "At its size, the gap in r²SCAN is typically 20 to 40% too narrow, by our tests, and can be under half the real one."]}, "run_times": {"this_property": ["r²SCAN+SOC single point with band energies, 4 runs (8 atoms, 75 k-points): from 11 s (bands at 24 k-points) to 29 s (bands at 119 k-points) on 16 vCPUs (AMD EPYC), summing to 83 s.", "BoltzTraP2, band interpolation and Boltzmann transport (8 atoms, 16 bands, 244 irreducible k-points): 10 s on 4 vCPUs (AMD EPYC).", "BoltzTraP2, band interpolation and search for valleys (8 atoms, 16 bands, 244 irreducible k-points): 12 s on 4 vCPUs (AMD EPYC).", "Together these used 24 vCPU-minutes."]}}